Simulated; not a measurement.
{"formula": "ZrSnS3", "space_group": "Pnma", "property": "doping limits", "method": {"name": "r²SCAN+rVV10 supercells of the charged native defects, at one k-point, corrected for their size, and set against HSE06's band edges", "program": "VASP 6.6.1, with our DFT code for the band edges and the permittivity, and pydefect 0.10.1 for the correction", "known_error": "Where two crystals' limits differed by 0.75 eV or more, the one with the lower value had reached the higher measured carrier density in 26 of 26 p-type pairs, mostly against three oxides, and 36 of 47 n-type ones, and in wide gaps the limits can be too hopeful by 0.7 eV or more."}, "notes": ["The limits are from vacancies of Zr, Sn and S; interstitial Zr, Sn and S; the antisites S on Zr, S on Sn, Zr on S, Zr on Sn, Sn on S and Sn on Zr. Net charges are in brackets, with any spin. With its electrons paired, each is taken at its usual charges, or, if it has none, at growing charges of both signs, up to one that is too great for it, and beyond 4 only as far as its ions' full charges lead. Unpaired electrons are tried where one of those states has a level for them. A listed state needn't be the defect's stable one anywhere in the gap, and at a high charge may include carriers that the host traps beside it. The supercell has 60 atoms, and its images lie 10.0 Å apart. There, at one mean-value k-point, away from Γ, VASP relaxed 83 defect structures with PBEsol, and then, with r²SCAN+rVV10, each defect's best at each charge that it held. A relaxation stops, often at its first step in the second functional, once it is predicted to gain under 4 meV more in the first or 8 meV in the second, and that gain is counted. One that runs out of steps may have up to 50 meV left. The size correction (after Kumagai and Oba) uses a static permittivity of 16 to 31 by axis.", "A limit is the Fermi level at which the first of these native defects costs nothing, and says nothing of whether a dopant dissolves or is shallow.", "The remaining notes are on the crystal's structure and ground state.", "The gap in r²SCAN+rVV10 is typically 20 to 30% too narrow, by our tests."], "values": {"host_band_gap_eV": 1.52, "p_type_limit_above_valence_band_eV": 0.14, "n_type_limit_below_conduction_band_eV": -0.19, "growth_for_these_limits": "the best for each doping"}, "structure": {"cell": {"a": 9.303, "b": 3.728, "c": 13.83}, "sites": [["Zr", "4c", 0.1622, 0.25, 0.0484], ["Sn", "4c", 0.0445, 0.25, 0.6715], ["S", "4c", 0.0113, 0.25, 0.8921], ["S", "4c", 0.1702, 0.25, 0.4928], ["S", "4c", 0.2719, 0.25, 0.2167]], "relaxed_in": "r²SCAN+rVV10", "starting_structure": "a measured one from the Crystallography Open Database"}, "ground_state": {"method": "r²SCAN+rVV10", "program": "our DFT code", "energy_above_hull_meV_per_atom": 0, "magnetic_order": "none"}, "notes_on_the_results": {"notes": ["Aligned by the mean electrostatic potential, HSE06's valence-band top lies 0.20 eV below r²SCAN+rVV10's, and its conduction-band bottom 0.20 eV above r²SCAN+rVV10's, whose gap is 1.13 eV with the supercell's settings. These values leave out spin–orbit coupling, which hardly changes the ground state's gap. The chemical potentials are bounded by the crystal's competing phases, calculated in our DFT code with r²SCAN+rVV10 at 0 K. Any lower form of its own formula is ignored.", "p-type limit: 0.14 eV, counted from the valence-band top into the gap. With the Fermi level there, interstitial Sn (4+) costs nothing. By HSE06's edges that is too near the edge to tell whether p-type doping is hindered. This is in the growth that favours p-type doping most, with chemical potentials, counted from the elements at 0 K, of −4.50 eV for Zr, −0.67 eV for Sn and −0.45 eV for S, in equilibrium with solid ZrS₂ from the Materials Project and solid SnS₂ from the Materials Project.", "In that growth, with the Fermi level at the valence-band top, the formation energies, in the order in which the donors would pin it, are −0.54 eV for interstitial Sn (4+), −0.37 eV for interstitial Sn (3+, spin 1/2), −0.39 eV for interstitial Zr (4+), −0.15 eV for interstitial Sn (2+), 0.25 eV for interstitial Zr (3+, spin 1/2), 1.52 eV for Zr on S (6+), 0.55 eV for the S vacancy (2+), 0.67 eV for Zr on Sn (2+), 1.96 eV for Zr on S (5+, spin 1/2), 2.61 eV for Zr on S (4+), 1.65 eV for S on Sn (2+), 3.68 eV for Zr on S (3+, spin 1/2), 1.26 eV for Zr on Sn (+, spin 1/2), 1.83 eV for S on Sn (+, spin 1/2), 4.44 eV for Zr on S (2+) and 5.44 eV for Zr on S (+, spin 1/2). For a lower form of Zr on S (2+) there is only a rough estimate from PBEsol, by which it would pin the Fermi level later. Interstitial Sn (4+) has 5 S at 2.58 to 2.76 Å and 1 Sn at 2.93 Å.", "n-type limit: −0.19 eV, counted from the conduction-band bottom into the gap, and so inside the band. Only with the Fermi level there would the Sn vacancy (2−) cost nothing. By HSE06's edges that is too near the edge to tell whether n-type doping is hindered. This is in the growth that favours n-type doping most, with chemical potentials, counted from the elements at 0 K, of −3.15 eV for Zr, 0.00 eV for Sn and −1.12 eV for S, in equilibrium with elemental Sn and solid ZrS₂ from the Materials Project.", "In that growth, with the Fermi level at the conduction-band bottom, the formation energies, in the order in which the acceptors would pin it, are 0.38 eV for the Sn vacancy (2−), 0.57 eV for Sn on Zr (2−), 1.16 eV for the Zr vacancy (4−), 1.88 eV for the Zr vacancy (3−, spin 1/2), 0.78 eV for Sn on Zr (−, spin 1/2), 1.60 eV for interstitial S (2−), 2.25 eV for Sn on S (2−), 2.94 eV for the S vacancy (2−), 3.61 eV for S on Zr (2−), 1.83 eV for the Sn vacancy (−, spin 1/2), 1.92 eV for Sn on S (−, spin 1/2), 4.37 eV for Zr on S (2−), 2.21 eV for interstitial S (−, spin 1/2), 2.50 eV for the S vacancy (−, spin 1/2), 4.31 eV for S on Zr (−, spin 1/2) and 4.44 eV for Zr on S (−, spin 1/2). Where a defect costs more at a greater charge, by these energies it never takes that charge with the Fermi level in the gap. Around the Sn vacancy (2−), its 4 nearest S (at first 2.60 to 3.07 Å away) move by up to 0.2 Å outwards.", "S on Zr (2+) and S on Zr (+) are left out, since each doesn't hold that charge here, and takes electrons from the valence band or from distant atoms. S on Zr (4−), S on Zr (3−), Zr on S (4−) and Zr on S (3−) are left out, since each doesn't hold that charge here, and gives electrons to the conduction band or to distant atoms. Whether a defect holds a charge was tested only in PBEsol or r²SCAN, so a state that is left out might be held with the Fermi level between r²SCAN's band edge and HSE06's. Both limits lie beyond r²SCAN's own band edges, so such a state could pin the Fermi level sooner. A hole or an electron in a wide orbital that is made of a band's own states is taken to move with that band's edge from r²SCAN to HSE06. The formation energies above include that change, which is 0.39 eV for the S vacancy (2−), 0.20 eV for the S vacancy (−, spin 1/2), 0.20 eV for the Sn vacancy (−, spin 1/2), 0.39 eV for Zr on S (2−), 0.20 eV for Zr on S (−, spin 1/2) and 0.39 eV for Sn on S (2−)."]}, "run_times": {"this_property": ["Our DFT code, r²SCAN single point, 2 runs (20 atoms): 8 s (20 k-points) and 48 s (84 k-points) on 4 vCPUs.", "Our DFT code, r²SCAN single point with band energies (20 atoms, 20 k-points, bands at 93 k-points): 15 s on 16 vCPUs (AMD EPYC).", "Our DFT code, r²SCAN single point with band energies (20 atoms, 20 k-points, bands at 14 k-points): 28 s on 4 vCPUs (Intel Xeon).", "Our DFT code, HSE06 single point with band energies (20 atoms, 32 k-points, bands at 3 k-points): 2.9 min on 32 vCPUs (AMD EPYC).", "Our DFT code, r²SCAN single point with band energies (20 atoms, 48 k-points, bands at 4 k-points): 16 s on 4 vCPUs (AMD EPYC).", "Our DFT code, r²SCAN DFPT Γ-point phonons, permittivity and Born charges with their ground state (20 atoms, 60 k-points, further k-points of its own for the field's response): 2.4 min on 16 vCPUs (AMD EPYC).", "pydefect, finite-size charge corrections, 118 runs: 2 to 4 s each on 4 vCPUs (AMD EPYC), summing to 4.8 min.", "Its runs, timed or not, include those on the perfect crystal, and any on an element, but not those behind its hull of competing phases."]}}